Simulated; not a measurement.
{"formula": "Sr2ZrPd3Sb4", "space_group": "P-4m2", "property": "Bader charges", "method": {"name": "r²SCAN, with Bader's analysis of the density", "program": "our DFT code", "known_error": "In our tests on over 100 crystals, our DFT code's and VASP's mean charges of an element differed by 0.01 e in the median, and by about 0.3 e at most, in perchlorates, where our DFT code's match a calculation with all the electrons."}, "notes": ["Sites are numbered by element in the order of the structure's list, and are given only where an element's atoms differ by 0.05 e or more.", "A Bader charge is not an oxidation state: in a salt it's usually smaller, and in an alloy it also counts how the atoms share the space.", "Our own script averages the atoms' charges, and gives any maximum of the density on a bond between two like atoms of a non-metal or metalloid to those atoms.", "Electrons between the atoms, as in an electride, count as an atom's unless the density has a maximum there.", "The values leave out spin–orbit coupling."], "values": {"mean_charges_e": {"Sr": 1.44, "Zr": 1.43, "Pd": -0.75, "Sb": -0.51}, "charges_of_unlike_sites_e": {"Sb1": -0.07, "Sb2": -0.05, "Sb3": -0.96}, "mean_basin_volumes_Å3": {"Sr": 19.9, "Zr": 17.6, "Pd": 23.7, "Sb": 29.3}}, "structure": {"cell": {"a": 4.593, "c": 11.658}, "sites": [["Sr", "2g", 0, 0.5, 0.2659], ["Zr", "1a", 0, 0, 0], ["Pd", "1b", 0.5, 0.5, 0], ["Pd", "2g", 0, 0.5, 0.6263], ["Sb", "1c", 0.5, 0.5, 0.5], ["Sb", "1d", 0, 0, 0.5], ["Sb", "2g", 0, 0.5, 0.8575]], "relaxed_in": "r²SCAN", "starting_structure": "a calculated one from the Alexandria database"}, "ground_state": {"method": "r²SCAN", "program": "our DFT code", "energy_above_hull_meV_per_atom": 59, "magnetic_order": "none"}, "run_times": {"this_property": ["Our DFT code, r²SCAN single point with Bader charges (10 atoms, 384 k-points): 50 s on 4 vCPUs (AMD EPYC)."]}}